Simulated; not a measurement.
{"formula": "CuMg2GaS4", "space_group": "I-42m", "property": "point defect", "of": {"defect": "N on S's site"}, "method": {"name": "DD-RSH-CAM supercell at one k-point, with the atoms held where r²SCAN left them after a search in PBEsol, and corrected for its size", "program": "VASP 6.6.1, with our DFT code for the band gap and the permittivities, and pydefect 0.10.1 for the correction", "known_error": "Four deep acceptors' levels were 0.4 to 1.2 eV deeper than measured."}, "notes": ["Charges from +1 to −1 were calculated, in a supercell of 48 atoms whose images lie 10.3 Å apart. There, at one mean-value k-point, away from Γ, VASP relaxed nine defect structures with PBEsol, and then, with r²SCAN, the best at each charge that the defect held. A relaxation stops, often at its first step in the second functional, once it is predicted to gain under 4 meV more in the first or 8 meV in the second, and that gain is counted. One that runs out of steps may have up to 50 meV left. The size correction (after Kumagai and Oba) uses a static permittivity of 7.5 to 7.7 by axis.", "Only the nearest neighbours are listed, so longer bonds may be left out.", "The remaining notes are on the crystal's structure and ground state.", "r²SCAN puts Cu's and Ag's filled d levels too high, so such a compound's gap is typically 0.6 to 1.1 eV too narrow, and can close."], "structure": {"cell": {"a": 5.494, "c": 10.919}, "sites": [["Cu", "2a", 0, 0, 0], ["Mg", "4d", 0, 0.5, 0.25], ["Ga", "2b", 0, 0, 0.5], ["S", "8i", 0.2464, 0.2464, 0.384]], "relaxed_in": "r²SCAN", "starting_structure": "a calculated one, made by putting other elements into a structure from the Materials Project or the Crystallography Open Database and relaxing it with the learned potential PET-OMat"}, "values": {"host_band_gap_eV": 3.96, "stable_charges": [0, -1], "further_charges_may_be_stable": true, "transition_levels": [{"charges": "0/-1", "above_valence_band_eV": 2.35, "below_conduction_band_eV": 1.6}]}, "ground_state": {"method": "r²SCAN", "program": "our DFT code", "energy_above_hull_meV_per_atom": 38, "magnetic_order": "none"}, "notes_on_the_results": {"notes": ["VASP then ran DD-RSH-CAM on three of the defect's structures and on the perfect cell, with the atoms held. Those are the states that were stable in r²SCAN or might become so, and the hybrid hasn't tested any other charge. The valence-band top is the perfect cell's highest level, moved by r²SCAN's step from its k-point to the true top, and the gap of 4.0 eV is DD-RSH-CAM's by our DFT code. DD-RSH-CAM's share of exact exchange falls from 100% at short range to 19% at long range, which is the inverse of the crystal's electronic permittivity, and is half way between at 0.4 Å. In our tests DD-RSH-CAM gives Cu₂O its measured gap, but makes those of CuCl, CuBr and CuI 0.5 to 0.8 eV too wide.", "As the Fermi level rises through the gap, the defect's charge goes from 0 to −1. (0/−1) lies 2.35 eV above the valence-band top and 1.60 eV below the conduction-band bottom. No positive state was found to be stable in the gap (but no starting structure put a second hole into the first one's distortion).", "Counting from the valence-band top, the study from r²SCAN's energies, in HSE06's gap of 3.0 eV, has (0/−1) at 1.04 eV. That puts (0/−1) 1.92 eV below HSE06's conduction-band bottom. That study's energy at a charge of 0 isn't plain r²SCAN's, whose self-interaction tends to spread a carrier. The trapped hole's energy is taken from its orbital, as calculated in the same structure without that carrier.", "At a charge of −1, it has 1 Ga at 1.88 Å, 1 Cu at 2.01 Å and 2 Mg at 2.02 Å, where S had 1 Ga at 2.30 Å, 1 Cu at 2.34 Å and 2 Mg at 2.43 Å. At a charge of 0, with one unpaired electron and 90% of the atoms' spin on one Cu, it has 1 Cu at 1.91 Å, 1 Ga at 1.93 Å and 2 Mg at 2.08 Å, where S had 1 Ga at 2.30 Å, 1 Cu at 2.34 Å and 2 Mg at 2.43 Å.", "With self-interaction taken out, the study in r²SCAN traps a hole 1.04 eV from the valence-band top, at a charge of 0. Methods can differ by half an eV or more on such a carrier, even on one structure."]}, "run_times": {"this_property": ["Our DFT code, r²SCAN DFPT permittivity and Born charges with their ground state (8 atoms, 5×5×5 k-mesh, further k-points of its own for the field's response): 11 s on 16 vCPUs (AMD EPYC).", "Our DFT code, RPA@r²SCAN dielectric matrix at one q-point with its ground state (8 atoms, 4 k-points, 687 empty bands, 150 eV screening cutoff): 11 s on 16 vCPUs (AMD EPYC).", "Our DFT code, DD-RSH-CAM single point (8 atoms, 75 k-points): 32 s on 16 vCPUs (AMD EPYC).", "Our DFT code, DD-RSH-CAM's screened stand-in single point with band energies (8 atoms, 75 k-points, bands at 2 k-points): 47 s on 16 vCPUs (AMD EPYC).", "Our DFT code, r²SCAN single point (8 atoms, 75 k-points): 9 s on 4 vCPUs (Intel Xeon Platinum 8124M).", "Our DFT code, HSE06 single point with band energies (8 atoms, 75 k-points, bands at 2 k-points): 36 s on 16 vCPUs (AMD EPYC).", "Our DFT code, r²SCAN single point with band energies (8 atoms, 147 k-points, bands at 4 k-points): 6 s on 4 vCPUs (Intel Xeon 6975P-C).", "Our DFT code, r²SCAN DFPT Γ-point phonons, permittivity and Born charges with their ground state (8 atoms, 5×5×5 k-mesh, further k-points of its own for the field's response): 28 s on 16 vCPUs (AMD EPYC).", "pydefect, finite-size charge corrections, 17 runs: 2 to 4 s each on 4 vCPUs, summing to 48 s.", "Its runs, timed or not, include those on the perfect crystal, and the semilocal search for the defect's structures."]}}